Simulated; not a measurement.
{"formula": "Au3Sb2", "space_group": "Ibam", "property": "Mössbauer parameters", "of": {"nucleus": "121Sb"}, "method": {"name": "r²SCAN", "program": "dft", "known_error": "In our tests its isomer shifts missed 16 measured ones by 0.5 mm/s on average, and its quadrupole couplings missed 83 measured ones of various elements, three of them Sb's, by 10% in the median."}, "notes": ["The parameters are for atoms at rest. Velocities are for the γ ray of 37.13 keV. The coupling is eQVzz, for the ground level's tabulated quadrupole moment Q of −543 mb (Stone, IAEA, INDC(NDS)-0833, 2021).", "The isomer shift is against InSb, from the density at the nucleus by a straight line that is fitted to the measured shifts of 16 sites. In our tests that line put InSb itself at +0.47 mm/s, and not at zero. How well it ranks similar crystals hasn't been tested.", "Spin–orbit coupling is left out, which can move the gradients at and beside Au and Sb. In our tests it moved some heavy elements' by next to nothing, and Bi's in Bi₂Se₃ by over half."], "structure": {"cell": {"a": 6.682, "b": 11.425, "c": 5.907}, "sites": [["Au", "4a", 0, 0, 0.25], ["Au", "8j", 0.1935, 0.3778, 0], ["Sb", "8j", 0.2131, 0.64, 0]], "relaxed_in": "r²SCAN", "starting_structure": "a calculated one from the Alexandria database"}, "values": {"sites": {"Sb": {"isomer_shift_mm_per_s": -2.05, "quadrupole_coupling_mm_per_s": 3.13, "Vzz_1e21_V_per_m2": -7.13, "asymmetry": 0.2, "Vzz_axis": "at 31° to its shortest bond (to Au)"}}}, "ground_state": {"method": "r²SCAN", "program": "dft", "energy_above_hull_meV_per_atom": 55, "magnetic_order": "none"}, "notes_on_the_results": {"notes": ["By Löwdin's projections, Sb's valence shell holds 1.85 s and 3.47 p electrons, of which the p orbital along the axis of Vzz holds 1.19 electrons, and the two across it 1.14 each on average. These counts move charge from anions to cations, so they compare only between sites with like neighbours, and to about 0.03 electron. In our tests an imbalance of under 0.2 electron followed the gradient poorly. In a few test crystals an s electron was worth about −19 mm/s of shift, and a p electron +1."]}, "run_times": {"this_property": ["r²SCAN single point with electric field gradients, 2 runs (10 atoms): 14 s (1,944 k-points) and 18 s (864 k-points) on 16 vCPUs.", "r²SCAN single point (10 atoms, 432 k-points): 71 s on 4 vCPUs (Intel Xeon).", "Together these used 13 vCPU-minutes."]}}